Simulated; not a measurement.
{"formula": "Pd2CuZn6", "space_group": "P6/mmm", "property": "electric field gradients and quadrupole couplings", "method": {"name": "r²SCAN", "program": "our DFT code", "known_error": "In our tests on 74 crystals, 83 quadrupole couplings of various elements lay typically 10% from the measured ones, and within 25% four times in five, though small ones can be far off."}, "notes": ["The gradients are for atoms at rest. Vzz is the tensor's principal value of largest size. A coupling is the size of eQVzz/h, for the isotope's tabulated quadrupole moment Q (Stone, IAEA, INDC(NDS)-0833, 2021).", "The gradient at Pd is what is left of large parts that cancel. In our repeats of gradients over 0.3 × 10²¹ V/m² that passed our other checks, our DFT code's and VASP's sizes differed by over a quarter at 3 of 36 sites of Pd and 12 of 55 of Pt."], "caution": "Some of these results are doubtful; see the notes after them.", "structure": {"cell": {"a": 7.272, "c": 2.695}, "sites": [["Pd", "2c", "1/3", "2/3", 0], ["Cu", "1a", 0, 0, 0], ["Zn", "6k", 0.3324, 0, 0.5]], "relaxed_in": "r²SCAN", "starting_structure": "a calculated one from the Alexandria database"}, "values": {"sites": {"Pd": {"Vzz_1e21_V_per_m2": -8.01, "asymmetry": 0.0, "isotope": "105Pd", "quadrupole_coupling_size_MHz": 128, "highest_NQR_line_MHz": 38.3}, "Cu": {"Vzz_1e21_V_per_m2": -1.25, "asymmetry": 0.0, "Vzz_axis": "along c (towards a neighbouring Cu)", "isotope": "63Cu", "quadrupole_coupling_size_MHz": 6.63, "highest_NQR_line_MHz": 3.31}, "Zn": {"Vzz_1e21_V_per_m2": 3.1, "asymmetry": 0.71, "isotope": "67Zn", "quadrupole_coupling_size_MHz": 9.14, "highest_NQR_line_MHz": 2.54}}}, "ground_state": {"method": "r²SCAN", "program": "our DFT code", "energy_above_hull_meV_per_atom": 94, "magnetic_order": "none"}, "notes_on_the_results": {"notes": ["At Cu, a coarser mesh of k-points changes the gradient by 8%.", "By Löwdin's projections, Cu's d orbitals hold 9.81 electrons, and dxy + dx²−y² − (dxz + dyz)/2 − dz² is +0.01, with z along the axis of Vzz. These counts move charge from anions to cations, so they compare only between sites with like neighbours, and to about 0.03 electron. A positive imbalance makes Vzz more positive, but uneven p orbitals, which aren't counted, often outweigh it.", "At Pd and Zn, a coarser mesh of k-points may change the gradient by up to a quarter, or by 0.04 × 10²¹ V/m² where it is small."]}, "run_times": {"this_property": ["Our DFT code, r²SCAN single point with electric field gradients (9 atoms, 4,320 k-points): 17 s on 16 vCPUs (AMD EPYC).", "Our DFT code, r²SCAN single point with electric field gradients (9 atoms, 1,944 k-points): 27 s on 4 vCPUs (AMD EPYC).", "Our DFT code, r²SCAN single point (9 atoms, 882 k-points): 24 s on 4 vCPUs (AMD EPYC).", "Together these used 7.9 vCPU-minutes."]}}